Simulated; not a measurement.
{"formula": "Cs2TiO(P2O7)", "space_group": "P2_12_12_1", "property": "refractive index and optical absorption", "method": {"name": "r²SCAN by independent particles, moved to HSE06's gap, without excitons, local fields, phonons or spin–orbit coupling", "program": "dft", "known_error": "In our tests on 54 crystals with direct gaps over 1.2 eV, it missed the refractive index measured below the gap by 3% on average, while Abbe numbers were about a quarter too high, and absorption near the edge was often only half the measured."}, "notes": ["The onsets share the error of HSE06's gap. In our tests on 35 oxides of early transition metals to which it gave over 4 eV, HSE06's gap was always wider than the measured one, mostly an edge of absorption, by 1.0 eV on average.", "The remaining notes are on the crystal's structure and ground state.", "In a wide-gap oxide of Ti, V, Nb, Ta, Mo or W, the gap in r²SCAN is typically 0 to 15% below the measured edge of absorption, by our tests."], "values": {"refractive_index_at_long_wavelengths": 1.62, "electronic_permittivity": 2.62, "refractive_index_at_589_nm": 1.63, "refractive_index_at_589_nm_by_polarisation": {"along a": 1.61, "along b": 1.62, "along c": 1.67}, "birefringence_at_long_wavelengths": 0.063, "birefringence_at_589_nm": 0.066, "abbe_number": 54, "onset_of_direct_absorption_at_1_per_μm_eV": 5.65, "onset_above_band_gap_eV": 0.09, "onset_of_direct_absorption_at_10_per_μm_eV": 6.42, "direct_absorption_at_589_nm_per_μm": 0, "efficiency_of_an_ideal_solar_cell_0.5_μm_thick_by_direct_absorption_percent": 0.0}, "structure": {"cell": {"a": 7.249, "b": 9.374, "c": 13.756}, "sites": [["Cs", "4a", 0.2252, 0.113, 0.4167], ["Cs", "4a", 0.2309, 0.6574, 0.5989], ["Ti", "4a", 0.2479, 0.7526, 0.1991], ["P", "4a", 0.0192, 0.5284, 0.3436], ["P", "4a", 0.0798, 0.4967, 0.8386], ["O", "4a", 0.0267, 0.4219, 0.9297], ["O", "4a", 0.0262, 0.1335, 0.6844], ["O", "4a", 0.0449, 0.0581, 0.0558], ["O", "4a", 0.0601, 0.6648, 0.2852], ["O", "4a", 0.0833, 0.4012, 0.7476], ["O", "4a", 0.1078, 0.9326, 0.2175], ["O", "4a", 0.1919, 0.6954, 0.0897], ["O", "4a", 0.2113, 0.4404, 0.3467]], "relaxed_in": "r²SCAN", "starting_structure": "a measured one from the Crystallography Open Database"}, "ground_state": {"method": "r²SCAN", "program": "dft", "energy_above_hull_meV_per_atom": 5, "magnetic_order": "none"}, "notes_on_the_results": {"notes": ["Every transition is moved up by 1.49 eV, which makes the least direct gap 5.56 eV, as in HSE06. That is also its band gap.", "The transition across r²SCAN's least direct gap, at Γ, is forbidden or nearly so: its Kane energy 2|p|²/m is under 0.01 eV. The first transition at that point whose mean Kane energy is 1 eV or more lies 1.54 eV higher.", "The polarisations' onsets lie close together: their spread, from where one reaches 1 per μm to where all do, is 0.04 eV.", "Up to 13 eV, the mean ε₂, smoothed by 0.1 eV, has 5 peaks, of which the lowest in energy and the most prominent are 0.36 at 5.8 eV, 1.3 at 7.0 eV, 3.0 at 7.9 eV and 2.4 at 9.2 eV."]}, "run_times": {"this_property": ["HSE06 single point with band energies (52 atoms, 8 k-points, bands at 4 k-points): 60 s on 32 vCPUs (Intel Xeon).", "r²SCAN single point with independent-particle optics (52 atoms, 16 k-points, 380 bands, k·p interpolation between the k-points): 2.4 min on 16 vCPUs (Intel Xeon).", "r²SCAN single point with independent-particle optics (52 atoms, 16 k-points, 1 k-point for the optics, 119 empty bands): 74 s on 16 vCPUs (Intel Xeon).", "Together these used 90 vCPU-minutes."]}}